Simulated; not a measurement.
{"formula": "AgInMo2O8", "space_group": "P-3m1", "property": "effective masses", "method": {"name": "r²SCAN without spin–orbit coupling or phonons, as the bare bands' conductivity masses, averaged over each edge's carriers at 300 K", "program": "The DFT code and BoltzTraP2 26.3.1"}, "notes": ["A carrier's mass is the harmonic mean over directions.", "The distance to the next band is the least at one k-point, among the states within 0.1 eV of the edge.", "Spin–orbit coupling on its heavy atoms can change the masses markedly.", "Values are capped at 50 mₑ. A heavier mass is only rough, and the interpolation's noise can make it far too light.", "The remaining notes are on the crystal's structure and ground state.", "r²SCAN puts Cu's and Ag's filled d levels too high, so such a compound's gap is typically 0.8 to 1.5 eV too narrow, and can close."], "caution": "Some of these results are doubtful; see the notes after them.", "values": {"electron_mass_mₑ": 3.0, "electron_masses_by_direction_mₑ": {"in the ab plane": 2.2, "along c": 11}, "electron_density_of_states_mass_mₑ": 7.3, "effective_density_of_conduction_states_at_300_K_per_cm3": 4.9e+20, "conduction_bottom_at": "L", "distance_to_the_next_conduction_band_eV": 0.03, "hole_mass_mₑ": 31, "hole_masses_by_direction_mₑ": {"in the ab plane": "over 50", "along c": 15}, "hole_density_of_states_mass_mₑ": 31, "effective_density_of_valence_states_at_300_K_per_cm3": 4.3e+21, "valence_top_at": "M", "distance_to_the_next_valence_band_eV": 0.0}, "structure": {"cell": {"a": 5.83, "c": 6.509}, "sites": [["Ag", "1a", 0, 0, 0], ["In", "1b", 0, 0, 0.5], ["Mo", "2d", "1/3", "2/3", 0.21], ["O", "2d", "1/3", "2/3", 0.9472], ["O", "6i", 0.1653, 0.8347, 0.2959]], "relaxed_in": "r²SCAN", "starting_structure": "a calculated one from the Alexandria database"}, "ground_state": {"method": "r²SCAN", "program": "dft", "energy_above_hull_meV_per_atom": 27, "magnetic_order": "none"}, "notes_on_the_results": {"notes": ["Holes, whose edge lies at M: 70 mₑ in the ab plane and 14.9 along c, with a harmonic mean of 31.3. Their density-of-states mass, with all bands and valleys, is 30.9 mₑ. At the edge's own wavevector, the next band lies 0.04 eV lower. Among the states within 0.1 eV of the edge, that vertical distance falls to zero.", "HSE06 puts the valence top at Γ, so the holes' masses may differ from these.", "The remaining notes are on the crystal's structure and ground state.", "Another structure of this formula, one from the Materials Project in space group C2, lies 7 meV per atom below the crystal."], "on_the_method": {"known_error": "We have no test on bands as narrow as its electrons' and holes', whose masses depend strongly on the functional, and whose real carriers often hop as small polarons."}}, "run_times": {"this_property": ["r²SCAN single point with band energies (12 atoms, 4×4×4 k-mesh, bands at 42 k-points): 19 s on 4 vCPUs (AMD EPYC).", "r²SCAN single point with band energies, 3 runs (12 atoms, 4×4×4 k-mesh): from 7 s (bands at 171 k-points) to 17 s (bands at 320 k-points) on 16 vCPUs (AMD EPYC), summing to 37 s.", "BoltzTraP2, band interpolation and Boltzmann transport (12 atoms, 6 bands, 181 irreducible k-points): 6 s on 4 vCPUs (AMD EPYC).", "Together these used 12 vCPU-minutes."]}}